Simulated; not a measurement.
{"formula": "LaBi3Te6", "space_group": "P2_1/m", "property": "orbital make-up of the electronic states", "method": {"name": "r²SCAN+rVV10, with Löwdin's projections of the states", "program": "our DFT code", "known_error": "In our tests on 61 crystals, our DFT code and VASP agreed within 0.05 eV on a centre and 1 point on a share nine times in ten, but another choice of orbitals often changes a share by 10 to 60% of itself, and typically moves a centre by 0.1 eV, or by 0.3 for an early metal's d and 0.7 for a metal's p."}, "notes": ["Our DFT code projects the states on free atoms' orbitals, made orthogonal by Löwdin's method, and our own script averages over energy, so counts and shares are approximate.", "A shell's centre is the mean energy of the middle 80% of its filled states, over all its element's atoms, and its marks are the means around their 10% and 90% points. Its count includes its share of the bonds, so a formally empty shell has one too.", "Energies are from the valence-band top, and states are counted down to −12 eV, or −17 for La 5d, Bi 6s, Bi 6p, Te 5s and Te 5p. A shell may have gaps between its marks, so its centre is a mean and needn't be a level. Weight in a distant band can pull a mark far out, and the centre too.", "The shares of the highest filled and the lowest empty state are means over any states that are degenerate with them. Those within 0.3 eV can differ, since a flatter band nearby can outweigh that state.", "The rest of the states lies in shells that aren't named, such as most elements' outer s, or in no orbital, as between the atoms. Most metals' empty p shells aren't projected on, so their neighbours' counts and shares take in part of that weight.", "The d shell of La is wide enough to take in part of the neighbours' states, so its weight in the filled states can be too high.", "The f shell of La is empty in the free atom, so its count is mixed in from other states, and its weight in the filled states depends much on the projection.", "These states are calculated without spin–orbit coupling, which would split Bi 6p and Te 5p, and could mix or swap the make-up of the band edges.", "The remaining notes are on the crystal's structure and ground state.", "The ground state's band edges weren't searched for again with spin–orbit coupling, so its gap with that may be too wide. The ground state's two gaps alone don't show whether spin–orbit coupling has inverted the bands.", "Without spin–orbit coupling, the gap in r²SCAN+rVV10 of a compound of Pb, Bi or Po can be far wider than the real one, as it is in PbTe and Bi₂Te₃.", "With spin–orbit coupling a gap in r²SCAN+rVV10 is usually too narrow, unless the bands are inverted, so it needn't be nearer the real one than the gap without."], "structure": {"cell": {"a": 13.141, "b": 4.403, "c": 13.132, "beta": 110.34}, "sites": [["La", "2e", 0.1959, 0.25, 0.0437], ["Bi", "2e", 0.3423, 0.25, 0.4501], ["Bi", "2e", 0.6028, 0.25, 0.1483], ["Bi", "2e", 0.9598, 0.25, 0.6953], ["Te", "2e", 0.1217, 0.25, 0.4759], ["Te", "2e", 0.2342, 0.25, 0.8005], ["Te", "2e", 0.5626, 0.25, 0.3862], ["Te", "2e", 0.6011, 0.25, 0.9201], ["Te", "2e", 0.7577, 0.25, 0.7478], ["Te", "2e", 0.9721, 0.25, 0.1081]], "relaxed_in": "r²SCAN+rVV10", "starting_structure": "a calculated one from the Alexandria database"}, "values": {"filled_shells": {"La 5d": {"electrons_per_atom": 1.9, "centre_eV": null, "lower_mark_eV": null, "upper_mark_eV": -0.9}, "La 4f": {"electrons_per_atom": 0.2, "centre_eV": -1.44, "lower_mark_eV": -4.2, "upper_mark_eV": -0.5}, "Bi 6s": {"electrons_per_atom": 2.0, "centre_eV": -10.92, "lower_mark_eV": -12.9, "upper_mark_eV": -4.9}, "Bi 6p": {"electrons_per_atom": 2.6, "centre_eV": null, "lower_mark_eV": null, "upper_mark_eV": -1.7}, "Te 5s": {"electrons_per_atom": 1.8, "centre_eV": -10.7, "lower_mark_eV": -12.4, "upper_mark_eV": -8.1}, "Te 5p": {"electrons_per_atom": 4.4, "centre_eV": -2.24, "lower_mark_eV": -4.4, "upper_mark_eV": -0.8}}, "shares_within_0.3_eV_of_the_valence_band_top_percent": {"Te 5p": 83, "Bi 6p": 6, "Bi 6s": 4, "La 5d": 2, "La 4f": 2, "Te 5s": 1, "the rest": 2}, "shares_within_0.3_eV_of_the_conduction_band_bottom_percent": {"Bi 6p": 61, "Te 5p": 16, "La 5d": 9, "Te 5s": 8, "La 4f": 1, "the rest": 4}, "shares_of_the_highest_filled_state_percent": {"Te 5p": 86, "Bi 6s": 4, "Bi 6p": 3, "La 4f": 2, "La 5d": 1, "Te 5s": 1, "the rest": 3}, "shares_of_the_lowest_empty_state_percent": {"Bi 6p": 63, "Te 5p": 15, "La 5d": 9, "Te 5s": 7, "Bi 6s": 1, "La 4f": 1, "the rest": 5}}, "ground_state": {"method": "r²SCAN+rVV10", "program": "our DFT code", "energy_above_hull_meV_per_atom": 27, "magnetic_order": "none"}, "notes_on_the_results": {"notes": ["Part of La 5d lies far down, among the s bands, which pull its lower mark down to −9.2 eV, and can pull its centre too, which comes out at −2.71 eV, so neither is given as a value.", "Part of Bi 6p lies far down, among the s bands, which pull its lower mark down to −9.0 eV, and can pull its centre too, which comes out at −3.69 eV, so neither is given as a value."]}, "run_times": {"this_property": ["Our DFT code, r²SCAN+rVV10 single point with density of states (20 atoms, 63 k-points, 325-point k-mesh for the density of states): 2.0 min on 16 vCPUs (AMD EPYC)."]}}